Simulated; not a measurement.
{"title": "Selective deposition: binding and first reactions of BuCCH [1-hexyne] on amorphous Si₃N₄ with 4.3 NH₂ and 4.3 NH per nm²", "notation": "A star marks what is bound to the surface. ·H marks a molecule or ligand that has taken up a hydrogen.", "series": [{"series": "Selective deposition: BuCCH [1-hexyne] on each surface", "what_changes": "the surface"}, {"series": "Selective deposition: each inhibitor on amorphous Si₃N₄ with 4.3 NH₂ and 4.3 NH per nm²", "what_changes": "the inhibitor"}], "method": {"slab": "The slab was cut from a glass that learned NEP potentials quenched from the melt, and that r²SCAN+rVV10 relaxed to zero stress. Its lower part is held, and the cut bonds there are capped with H. The learned PET-MAD-S 1.6 annealed both the glass and the slab's top, and r²SCAN+rVV10 then chose among several forms. For this record DFT relaxed all but the 39 held atoms of the slab's 105 (Si₃₁N₄₆H₂₈), in a periodic cell of 10.73 by 10.87 Å at 87° (1.16 nm²) that is 30 Å high.", "dft": "Plane-wave PAW DFT, with a cutoff of 510 eV (around which the plane waves fade out), the Γ point alone, Gaussian smearing of 0.01 eV and a dipole correction. Each gas is one molecule in a box, at the same cutoff. Structures were converged on r²SCAN+rVV10's own forces, to 0.03 eV/Å unless a doubt says otherwise, by our optimiser, in which a learned potential only chooses the next point. Each energy is then a single point with a search for lower electronic states, magnetic ones included. The values in HSE06-D3(BJ), optB88-vdW, rev-vdW-DF2 and ωB97M-V are such single points on r²SCAN+rVV10's structures, and not those methods' own minima or saddles.", "search_for_poses": "Poses of the whole molecule were proposed by the learned potential PET-MAD-S 1.6.0 and another learned potential, from 240 starts and by brief heating. DFT relaxed 7 of the lowest. The bound state is the lowest that stayed whole, of those and of the reactions' own starts, and a lower one may exist.", "search_for_reactions": "The sorts of reaction were chosen by rule, from the molecule's groups and the face's sites. Each was searched with the potential PET-MAD (PET-MAD-S 1.6, learned from r²SCAN without spin), with D3(BJ) added, from many docked starts at a few sites of each kind and from the lowest poses, by climbing from half-made bonds and by driving them. A second search with a learned potential proposed further paths. DFT followed the likeliest paths of the likeliest sorts, going by their tops and by how firmly their products are held. A product is its own path's, and a lower one may lie at another site. A saddle has a negative curvature in DFT, and was followed down on both sides. No barrier was searched for between the gas, the bound state and a path's own start. A lower path, or another reaction altogether, may exist.", "warnings": "The optimiser's points go through the program's interface for dynamics, which can warn of a trajectory's energy whenever the search jumps to an unrelated structure. A real change of electronic state at a given structure shows against its single point, and is then listed as a doubt.", "states": "All of these are r²SCAN+rVV10's, unless a key names another method. An atom's number is its place in the cell, and a bonded neighbour is any atom within about 1.3 times the sum of the covalent radii, which at a saddle can be a mere contact. Energies count from the surface before the step, with any arriving gas far away. An imaginary wavenumber is from DFT's curvature along a direction that the optimiser's model gave, so its size is a lower limit. A slab's gap and edges are those of the whole thin slab at its k-points, surface states and underside included, so they aren't the material's own. Where a molecule has no bound empty level, its LUMO is a state of its box. The dipole is the whole cell's, and is positive where its positive end is on top. Lists of vibrations hold the other atoms still, and so can give a smaller imaginary one. Positions are those of the molecule and the atoms that hold it, with the vacuum along +z."}, "known_errors": ["This method's transition states missed our check against measurements: r²SCAN+rVV10 put 18 of 19, mostly of small molecules on silicon and metals, lower against the gas than experiments do, and was off by 0.38 eV on average (76% of their mean size, or 3.7 decades in a rate at 250 °C), and rev-vdW-DF2 by 0.30 eV (59%). A second check judged r²SCAN+rVV10's mean errors by pass marks that we fixed beforehand. Its measurements are mostly of small molecules, and its desorptions mostly of weakly bound ones, near 200 K. The 55 free-energy barriers to desorption from metals were 22% off, mostly too high, which passes, but is no better than guessing one value for all (rev-vdW-DF2 was 30% off, mostly too low, and misses). Without Au and Ag r²SCAN+rVV10's error is 32%, which would miss. The 31 on bare oxides and graphite were 18% off, which passes (rev-vdW-DF2 was 29% off, and misses). The 20 prefactors of desorption were 1.5 decades off, mostly too high, which only just passes, but is no better than guessing one value for all. The 16 free-energy barriers to a first reaction on metals were 26% off, mostly too low, which misses (rev-vdW-DF2 was 26% off, mostly too low, and misses). The 14 free-energy barriers to a layer's decomposition on metals were 51% off, mostly too high, which misses, and is no better than guessing one value for all (rev-vdW-DF2 was 50% off, and misses). The worst was four times too high, in a perfect layer that left its fragments no free site, and 3 more layers gave no value. The 10 chances that a precursor reacts at a collision were 4.2 decades off, too high in 8, which misses, and is no better than guessing one value for all (rev-vdW-DF2 was 4.0 decades off, too high in 8, and misses). About half of those references are our estimates from the dose that saturates a face, whereas the calculation is for its best site. The 12 chances that H₂ or CH₄ reacts at a collision with a metal were 1.6 decades off, too high in 12, which passes (rev-vdW-DF2 was 1.0 decades off, too high in 10, and passes). The 43 full layers' densities were 27% off, which misses. On metals the outcome was right for 42 of 43 molecules that react on heating, and 18 of 27 that leave whole, which misses. Another 5 of its slowest cases hadn't ended. No rate was checked for a precursor of Mo, Ru or Hf, on a native oxide, or for any precursor on a layer.", "In r²SCAN+rVV10, 39 bound states moved by 0.02 eV on average (1% of the binding), and by 0.2 eV at most. The tops of 34 fastest reactions moved by 0.11 eV (11% of the barrier): four were lower by 0.1 to 0.5 eV, and three were higher, the worst by 0.8 and 1.2 eV. Once a slower reaction's top fell by 0.5 eV, which made it the fastest. Both searches share their potentials and their rules for sites, so they can miss the same path.", "Outside the rates, energies are electronic ones, extrapolated to no smearing, with no zero-point, thermal or entropy terms and no spin–orbit coupling. They hold for this slab and coverage, and the slab's size wasn't varied for this case.", "The face is one ideal slab, without steps, defects or impurities other than any that its description names, and it carries one such molecule in each cell.", "These are calculated steps on ideal slabs, and no forecast of whether or where a film grows, even where the methods agree. A rule that we built on such steps called 22 of 50 published cases of selective deposition rightly (44%), where always saying “no selectivity” gets 25.", "The Si₃N₄ slab isn't in its lowest form. The values here count from the slab as it was prepared, unless they say otherwise."], "doubts": ["This is one patch of 1.2 nm² of one glass, whose sites differ from each other and from other patches'. Its top has tetrahedra that share an edge, which may be unusually reactive."], "binding": {"value": {"quantity": "adsorption energy, which is negative where it binds. With its sign turned it's the barrier to desorption, if none lies in the way of adsorption", "eV": {"r²SCAN+rVV10": -0.79, "HSE06-D3(BJ)": -0.87, "optB88-vdW": -0.87, "rev-vdW-DF2": -0.71, "ωB97M-V": -0.83}, "agreement": "The slab's 5 methods with dispersion agree on the sign, and span 0.16 eV, or 20% of r²SCAN+rVV10's value."}, "relaxed_poses_above_the_lowest_in_r²SCAN+rVV10_eV": "0.00 (it reacted), 0.00 (it reacted), 0.02 (it reacted), 0.97, 1.02, 1.07, 1.15. These are the relaxations' own energies, before any search for a lower magnetic state.", "held_by": "no bond or hydrogen bond, going by distances", "shortest_distances_Å": {"its H to the face's N": 2.19}, "states": {"the surface alone": {"bonded_neighbours_Å": {"N72": "H90 1.01, Si69 1.74, Si59 1.75", "H87": "N68 1.01"}, "bader_charges_e": {"N72": -1.96, "H87": 0.39}, "gap_eV": {"r²SCAN+rVV10": 3.77, "HSE06-D3(BJ)": 4.4}, "band_edges_from_the_vacuum_eV": {"r²SCAN+rVV10": {"highest_filled": -4.53, "lowest_empty": -0.76}, "HSE06-D3(BJ)": {"highest_filled": -5.15, "lowest_empty": -0.75}}, "dipole_e_Å": 0.48}, "the free molecule": {"bonded_neighbours_Å": {"C106": "H112 1.06, C107 1.20", "H112": "C106 1.06"}, "bader_charges_e": {"C106": 0.06, "H112": 0.14}, "homo_lumo_gap_eV": {"r²SCAN+rVV10": 6.46, "HSE06-D3(BJ)": 6.78}}, "the bound molecule": {"bonded_neighbours_Å": {"N72": "H90 1.01, Si69 1.75, Si59 1.76", "H87": "N68 1.01", "C106": "H112 1.08, C107 1.21", "H112": "C106 1.08"}, "bader_charges_e": {"N72": -1.95, "H87": 0.43, "C106": -0.02, "H112": 0.23, "sum over the atoms from the gas": -0.01}, "gap_eV": {"r²SCAN+rVV10": 3.93, "HSE06-D3(BJ)": 4.62}, "dipole_e_Å": 0.36}}, "vibrations": {"method": "r²SCAN+rVV10, harmonic, with imaginary wavenumbers written as negative", "moving_atoms": "C6H11N", "zero_point_energy_less_the_reactants_eV": 0.03, "wavenumbers_per_cm": [3559, 3246, 3095, 3076, 3055, 3044, 3031, 3009, 3003, 3002, 2995, 2161, 1497, 1489, 1481, 1471, 1453, 1393, 1382, 1349, 1329, 1316, 1255, 1236, 1126, 1115, 1066, 1017, 987, 940, 929, 834, 825, 816, 788, 759, 743, 625, 575, 569, 389, 357, 331, 270, 247, 219, 148, 115, 91, 84, 75, 61, 47, 35]}, "positions_Å": "Si59 10.64 8.55 12.40; N68 7.85 11.13 12.86; Si69 12.87 9.36 12.84; N72 11.58 8.78 13.88; H87 8.21 10.90 13.78; H90 11.71 8.06 14.58; C106 9.55 10.58 15.68; C107 8.68 11.18 16.27; C108 7.60 11.84 16.98; C109 6.42 10.91 17.25; C110 5.75 10.39 15.99; C111 4.64 9.39 16.27; H112 10.30 10.04 15.13; H113 7.26 12.69 16.37; H114 7.99 12.25 17.92; H115 6.76 10.06 17.86; H116 5.69 11.45 17.86; H117 6.52 9.93 15.35; H118 5.35 11.23 15.41; H119 3.85 9.84 16.87; H120 5.02 8.53 16.82; H121 4.19 9.03 15.34"}, "reactions": [{"sort": "scission of its C–H bond", "equation": "BuCCH → C₆H₉* + H*, by C–H scission, opening one of the face's Si–N bonds", "reacting_bonds": {"where_the_path's_search_began": "at a C bonded to one C and one H, with the molecule's H brought to an NH bonded to two Si, and its C to a Si atom bonded to four N and one Si, across the bond between those", "bonds_to_form": ["H112–N72", "C106–Si59"], "bonds_to_break": ["C106–H112", "N72–Si59"]}, "outcome": "One saddle was found on the path.", "values": [{"quantity": "barrier, from the bound molecule to the highest saddle", "eV": {"r²SCAN+rVV10": 1.61, "HSE06-D3(BJ)": 1.54, "optB88-vdW": 1.61, "rev-vdW-DF2": 1.56, "ωB97M-V": 1.62}, "agreement": "The slab's 5 methods with dispersion span 0.08 eV, or 5% of r²SCAN+rVV10's value."}, {"quantity": "energy of the highest saddle, from the reactants apart", "eV": {"r²SCAN+rVV10": 0.82, "HSE06-D3(BJ)": 0.67, "optB88-vdW": 0.74, "rev-vdW-DF2": 0.85, "ωB97M-V": 0.79}, "agreement": "The slab's 5 methods with dispersion agree on the sign, and span 0.18 eV, or 22% of r²SCAN+rVV10's value."}, {"quantity": "reaction energy with all the products on the surface, from the reactants apart", "eV": {"r²SCAN+rVV10": -0.55, "HSE06-D3(BJ)": -0.58, "optB88-vdW": -0.62, "rev-vdW-DF2": -0.46, "ωB97M-V": -0.5}, "agreement": "The slab's 5 methods with dispersion agree on the sign, and span 0.16 eV, or 29% of r²SCAN+rVV10's value."}], "states": [{"state": "the path's start", "is": "a minimum", "energy_eV": -0.7, "lengths_Å": {"H112–N72": 2.16, "C106–Si59": 4.01, "C106–H112": 1.08, "N72–Si59": 1.76}, "bonded_neighbours_Å": {"Si59": "N55 1.70, N49 1.71, N50 1.73, N72 1.76, Si69 2.40", "N72": "H90 1.01, Si69 1.75, Si59 1.76", "C106": "H112 1.08, C107 1.21", "H112": "C106 1.08"}, "bader_charges_e": {"Si59": 3.2, "N72": -1.96, "C106": -0.01, "H112": 0.24, "sum over the atoms from the gas": -0.01}, "gap_eV": {"r²SCAN+rVV10": 3.95, "HSE06-D3(BJ)": 4.59}, "dipole_e_Å": 0.46}, {"state": "the saddle", "is": "a saddle", "energy_eV": 0.82, "lengths_Å": {"H112–N72": 1.02, "C106–Si59": 2.63, "C106–H112": 2.02, "N72–Si59": 1.9}, "angles_deg": {"C106–H112–N72": 118, "Si59–N72–H112": 110, "H112–C106–Si59": 62, "N72–Si59–C106": 70}, "imaginary_wavenumber_per_cm": 154, "bonded_neighbours_Å": {"Si59": "N55 1.70, N50 1.71, N49 1.76, N72 1.90, Si69 2.49", "N72": "H112 1.02, H90 1.02, Si69 1.84, Si59 1.90", "C106": "C107 1.23", "H112": "N72 1.02"}, "bader_charges_e": {"Si59": 3.15, "N72": -1.72, "C106": -0.09, "H112": 0.46, "sum over the atoms from the gas": -0.29}, "gap_eV": {"r²SCAN+rVV10": 3.95, "HSE06-D3(BJ)": 4.7}, "dipole_e_Å": 0.27}, {"state": "the path's end", "is": "a minimum", "energy_eV": -0.55, "lengths_Å": {"H112–N72": 1.01, "C106–Si59": 1.85, "C106–H112": 2.55, "N72–Si59": 3.24}, "bonded_neighbours_Å": {"Si59": "N55 1.70, N50 1.71, N49 1.73, C106 1.85", "N72": "H112 1.01, H90 1.01, Si69 1.70", "C106": "C107 1.22, Si59 1.85", "H112": "N72 1.01"}, "bader_charges_e": {"Si59": 3.19, "N72": -1.56, "C106": -0.43, "H112": 0.38, "sum over the atoms from the gas": -0.46}, "gap_eV": {"r²SCAN+rVV10": 3.92, "HSE06-D3(BJ)": 4.51}, "dipole_e_Å": 0.48}], "vibrations_at_its_top": {"method": "r²SCAN+rVV10, harmonic, with imaginary wavenumbers written as negative", "moving_atoms": "C6H11NSi", "zero_point_energy_less_the_reactants_eV": 0.06, "wavenumbers_per_cm": [3421, 3316, 3093, 3075, 3049, 3031, 3008, 3006, 2993, 2986, 2976, 2090, 1525, 1497, 1483, 1479, 1471, 1463, 1393, 1380, 1342, 1324, 1317, 1253, 1228, 1122, 1110, 1066, 1019, 1016, 939, 935, 925, 834, 827, 821, 743, 694, 643, 568, 513, 469, 395, 386, 358, 328, 271, 253, 246, 182, 157, 92, 71, 54, 36, 33, -118]}, "positions_Å": {"the saddle": "N49 11.13 7.11 11.78; N50 11.65 9.73 11.76; N55 8.94 8.77 12.23; Si59 10.61 8.61 12.54; Si69 12.97 9.36 12.77; N72 11.90 8.40 13.92; H90 12.20 7.44 14.08; C106 10.00 10.13 14.60; C107 9.57 10.46 15.71; C108 8.99 10.89 16.98; C109 7.55 11.39 16.85; C110 6.59 10.32 16.36; C111 5.17 10.84 16.17; H112 11.58 8.89 14.76; H113 9.61 11.68 17.42; H114 9.02 10.06 17.70; H115 7.22 11.77 17.82; H116 7.53 12.24 16.15; H117 6.58 9.49 17.07; H118 6.97 9.92 15.42; H119 5.14 11.63 15.40; H120 4.77 11.26 17.09; H121 4.49 10.06 15.83", "the path's end": "N49 11.14 7.07 11.84; N50 11.60 9.68 12.17; N55 8.85 8.78 12.23; Si59 10.48 8.47 12.61; Si69 13.07 9.31 13.05; N72 13.06 8.55 14.57; H90 13.01 7.54 14.59; C106 10.26 8.28 14.44; C107 9.88 8.35 15.59; C108 9.43 8.53 16.96; C109 8.55 9.77 17.13; C110 7.24 9.68 16.36; C111 6.39 10.94 16.44; H112 12.54 8.95 15.34; H113 10.30 8.60 17.63; H114 8.87 7.64 17.29; H115 8.35 9.92 18.20; H116 9.11 10.65 16.80; H117 6.66 8.82 16.74; H118 7.47 9.44 15.32; H119 6.93 11.80 16.03; H120 6.12 11.18 17.47; H121 5.47 10.83 15.86"}}, {"sort": "addition of the face's N–H across its C≡C bond", "equation": "N–H* + BuCCH → N–(BuCCH·H)*", "reacting_bonds": {"where_the_path's_search_began": "at an NH₂ bonded to one Si, with the proton of a neighbour, an NH₂ bonded to one Si", "bonds_to_form": ["H93–C106", "C107–N103"], "bonds_to_break": ["N91–H93"], "pairs_that_the_search_drew_together": ["H105–N91"], "bonds_free_to_break_or_stay": ["N103–H105"]}, "outcome": "Two saddles were found on the path.", "values": [{"quantity": "barrier, from the bound molecule to the highest saddle", "eV": {"r²SCAN+rVV10": 1.77, "HSE06-D3(BJ)": 1.84, "optB88-vdW": 1.72, "rev-vdW-DF2": 1.66, "ωB97M-V": 1.94}, "agreement": "The slab's 5 methods with dispersion span 0.28 eV, or 16% of r²SCAN+rVV10's value."}, {"quantity": "energy of the highest saddle, from the reactants apart", "eV": {"r²SCAN+rVV10": 0.98, "HSE06-D3(BJ)": 0.97, "optB88-vdW": 0.84, "rev-vdW-DF2": 0.96, "ωB97M-V": 1.11}, "agreement": "The slab's 5 methods with dispersion agree on the sign, and span 0.27 eV, or 28% of r²SCAN+rVV10's value."}, {"quantity": "reaction energy with all the products on the surface, from the reactants apart", "eV": {"r²SCAN+rVV10": -1.89, "HSE06-D3(BJ)": -2.0, "optB88-vdW": -1.88, "rev-vdW-DF2": -1.79, "ωB97M-V": -1.8}, "agreement": "The slab's 5 methods with dispersion agree on the sign, and span 0.21 eV, or 11% of r²SCAN+rVV10's value."}], "notes": ["Where two minima follow each other on the path, the saddle between them wasn't located. They can differ in conformation or in bonding."], "states": [{"state": "saddle 1", "is": "a saddle", "energy_eV": 0.98, "lengths_Å": {"H93–C106": 2.64, "C107–N103": 1.87, "N91–H93": 1.02, "H105–N91": 2.33, "N103–H105": 1.01}, "angles_deg": {"N91–H93–C106": 146, "H105–N103–C107": 96}, "imaginary_wavenumber_per_cm": 346, "bonded_neighbours_Å": {"N91": "H92 1.01, H93 1.02, Si61 1.73", "H93": "N91 1.02", "N103": "H105 1.01, H104 1.02, Si71 1.78, C107 1.87", "H105": "N103 1.01", "C106": "H112 1.09, C107 1.28", "C107": "C106 1.28, C108 1.48, N103 1.87"}, "bader_charges_e": {"N91": -1.59, "H93": 0.41, "N103": -1.38, "H105": 0.42, "C106": -0.04, "C107": -0.35, "sum over the atoms from the gas": -0.24}, "gap_eV": {"r²SCAN+rVV10": 3.28, "HSE06-D3(BJ)": 3.97}, "dipole_e_Å": 0.03}, {"state": "the path's end", "is": "a minimum", "energy_eV": -1.89, "lengths_Å": {"H93–C106": 1.08, "C107–N103": 1.39, "N91–H93": 3.55, "H105–N91": 1.01, "N103–H105": 2.61}, "bonded_neighbours_Å": {"N91": "H92 1.01, H105 1.01, Si61 1.74", "H93": "C106 1.08", "N103": "H104 1.01, C107 1.39, Si71 1.73", "H105": "N91 1.01", "C106": "H112 1.08, H93 1.08, C107 1.34", "C107": "C106 1.34, C108 1.51, N103 1.39"}, "bader_charges_e": {"N91": -1.55, "H93": -0.01, "N103": -1.59, "H105": 0.39, "C106": -0.07, "C107": 0.39, "sum over the atoms from the gas": 0.39}, "gap_eV": {"r²SCAN+rVV10": 3.8, "HSE06-D3(BJ)": 4.44}, "dipole_e_Å": 0.27}]}, {"sort": "condensation of its C–H with the face's N–H group", "equation": "NH₂* + BuCCH → C₆H₉* + NH₃", "reacting_bonds": {"where_the_path's_search_began": "in place of an NH₂ bonded to one Si", "bonds_to_form": ["H112–N103", "Si71–C106"], "bonds_to_break": ["C106–H112"], "bonds_free_to_break_or_stay": ["Si71–N103"]}, "outcome": "One saddle was found on the path.", "values": [{"quantity": "barrier, from the bound molecule to the highest saddle", "eV": {"r²SCAN+rVV10": 1.96, "HSE06-D3(BJ)": 1.91, "optB88-vdW": 1.9, "rev-vdW-DF2": 1.86, "ωB97M-V": 1.96}, "agreement": "The slab's 5 methods with dispersion span 0.10 eV, or 5% of r²SCAN+rVV10's value."}, {"quantity": "energy of the highest saddle, from the reactants apart", "eV": {"r²SCAN+rVV10": 1.17, "HSE06-D3(BJ)": 1.04, "optB88-vdW": 1.03, "rev-vdW-DF2": 1.15, "ωB97M-V": 1.13}, "agreement": "The slab's 5 methods with dispersion agree on the sign, and span 0.14 eV, or 12% of r²SCAN+rVV10's value."}, {"quantity": "reaction energy with all the products on the surface, from the reactants apart", "eV": {"r²SCAN+rVV10": -0.35, "HSE06-D3(BJ)": -0.41, "optB88-vdW": -0.46, "rev-vdW-DF2": -0.32, "ωB97M-V": -0.33}, "agreement": "The slab's 5 methods with dispersion agree on the sign, and span 0.14 eV, or 40% of r²SCAN+rVV10's value."}, {"quantity": "reaction energy with the by-product in the gas, from the reactants apart", "eV": {"r²SCAN+rVV10": 0.01, "HSE06-D3(BJ)": -0.06, "optB88-vdW": -0.08, "rev-vdW-DF2": 0.0, "ωB97M-V": 0.03}, "agreement": "The slab's 5 methods with dispersion lie on both sides of zero, and span 0.11 eV."}, {"quantity": "desorption energy of the by-product, which includes the surface's relaxation afterwards, with no barrier searched for", "eV": {"r²SCAN+rVV10": 0.36, "HSE06-D3(BJ)": 0.35, "optB88-vdW": 0.38, "rev-vdW-DF2": 0.32, "ωB97M-V": 0.36}, "agreement": "The slab's 5 methods with dispersion agree on the sign, and span 0.06 eV, or 17% of r²SCAN+rVV10's value."}], "notes": ["Where two minima follow each other on the path, the saddle between them wasn't located. They can differ in conformation or in bonding."], "states": [{"state": "the saddle", "is": "a saddle", "energy_eV": 1.17, "lengths_Å": {"H112–N103": 1.04, "Si71–C106": 2.68, "C106–H112": 1.97, "Si71–N103": 1.86}, "angles_deg": {"C106–H112–N103": 128, "Si71–N103–H112": 101, "H112–C106–Si71": 57, "N103–Si71–C106": 72}, "imaginary_wavenumber_per_cm": 215, "bonded_neighbours_Å": {"Si71": "N66 1.72, N70 1.75, N103 1.86, N58 1.87", "N103": "H104 1.02, H105 1.03, H112 1.04, Si71 1.86", "C106": "C107 1.23", "H112": "N103 1.04"}, "bader_charges_e": {"Si71": 3.13, "N103": -1.41, "C106": -0.09, "H112": 0.49}, "gap_eV": {"r²SCAN+rVV10": 3.88, "HSE06-D3(BJ)": 4.53}, "dipole_e_Å": 0.22}, {"state": "the path's end", "is": "a minimum", "energy_eV": -0.35, "lengths_Å": {"H112–N103": 1.01, "Si71–C106": 1.82, "C106–H112": 2.94, "Si71–N103": 4.19}, "bonded_neighbours_Å": {"Si71": "N66 1.74, N70 1.78, N58 1.80, C106 1.82", "N103": "H112 1.01, H104 1.01, H105 1.02", "C106": "C107 1.21, Si71 1.82", "H112": "N103 1.01"}, "bader_charges_e": {"Si71": 3.15, "N103": -1.07, "C106": -0.41, "H112": 0.35}, "gap_eV": {"r²SCAN+rVV10": 3.72, "HSE06-D3(BJ)": 4.32}, "dipole_e_Å": 0.57}, {"state": "the surface after the step", "is": "a minimum", "lengths_Å": {"Si71–C106": 1.82}, "bonded_neighbours_Å": {"Si71": "N66 1.74, N70 1.78, N58 1.80, C106 1.82", "C106": "C107 1.21, Si71 1.82"}, "bader_charges_e": {"Si71": 3.15, "C106": -0.41}, "gap_eV": {"r²SCAN+rVV10": 3.76, "HSE06-D3(BJ)": 4.36}, "band_edges_from_the_vacuum_eV": {"r²SCAN+rVV10": {"highest_filled": -4.42, "lowest_empty": -0.66}, "HSE06-D3(BJ)": {"highest_filled": -5.05, "lowest_empty": -0.68}}, "dipole_e_Å": 0.56}]}, {"sort": "a reaction in which the face's Si–N bond parts", "equation": "BuCCH → C₆H₁₀*, with new covalent bonds", "reacting_bonds": {"where_the_path's_search_began": "as in a pose that reacted while it was relaxed", "bonds_to_form": ["C106–Si59", "C107–N72"], "bonds_to_break": ["Si59–N72"]}, "outcome": "Two saddles were found on the path.", "values": [{"quantity": "barrier, from the bound molecule to the highest saddle", "eV": {"r²SCAN+rVV10": 2.25, "HSE06-D3(BJ)": 2.21, "optB88-vdW": 2.29, "rev-vdW-DF2": 2.15, "ωB97M-V": 2.41}, "agreement": "The slab's 5 methods with dispersion span 0.26 eV, or 12% of r²SCAN+rVV10's value."}, {"quantity": "energy of the highest saddle, from the reactants apart", "eV": {"r²SCAN+rVV10": 1.45, "HSE06-D3(BJ)": 1.34, "optB88-vdW": 1.42, "rev-vdW-DF2": 1.44, "ωB97M-V": 1.58}, "agreement": "The slab's 5 methods with dispersion agree on the sign, and span 0.24 eV, or 17% of r²SCAN+rVV10's value."}, {"quantity": "reaction energy with all the products on the surface, from the reactants apart", "eV": {"r²SCAN+rVV10": -1.77, "HSE06-D3(BJ)": -1.86, "optB88-vdW": -1.76, "rev-vdW-DF2": -1.66, "ωB97M-V": -1.61}, "agreement": "The slab's 5 methods with dispersion agree on the sign, and span 0.25 eV, or 14% of r²SCAN+rVV10's value."}], "notes": ["Where two minima follow each other on the path, the saddle between them wasn't located. They can differ in conformation or in bonding."], "states": [{"state": "saddle 2", "is": "a saddle", "energy_eV": 1.45, "lengths_Å": {"C106–Si59": 2.38, "C107–N72": 1.44, "Si59–N72": 2.26}, "angles_deg": {"N72–Si59–C106": 64, "Si59–N72–C107": 83}, "imaginary_wavenumber_per_cm": 233, "bonded_neighbours_Å": {"Si59": "N55 1.70, N50 1.71, N49 1.74, N72 2.26, C106 2.38, Si69 2.56", "N72": "H90 1.02, C107 1.44, Si69 1.75, Si59 2.26", "C106": "H112 1.10, C107 1.35, Si59 2.38", "C107": "C106 1.35, C108 1.51, N72 1.44"}, "bader_charges_e": {"Si59": 3.0, "N72": -1.64, "C106": -0.43, "C107": 0.19, "sum over the atoms from the gas": -0.24}, "gap_eV": {"r²SCAN+rVV10": 3.05, "HSE06-D3(BJ)": 3.82}, "dipole_e_Å": 0.22}, {"state": "the path's end", "is": "a minimum", "energy_eV": -1.77, "lengths_Å": {"C106–Si59": 1.85, "C107–N72": 1.37, "Si59–N72": 3.11}, "bonded_neighbours_Å": {"Si59": "N55 1.71, N50 1.73, N49 1.74, C106 1.85", "N72": "H90 1.01, C107 1.37, Si69 1.75", "C106": "H112 1.09, C107 1.35, Si59 1.85", "C107": "C106 1.35, C108 1.51, N72 1.37"}, "bader_charges_e": {"Si59": 3.15, "N72": -1.58, "C106": -0.8, "C107": 0.42, "sum over the atoms from the gas": -0.37}, "gap_eV": {"r²SCAN+rVV10": 3.69, "HSE06-D3(BJ)": 4.14}, "dipole_e_Å": 0.53}]}], "rates": {"about": "Rates are by transition-state theory, from each named method's energies on r²SCAN+rVV10's structures, with a value for each temperature. The spread is the range of the methods' logarithms. rev-vdW-DF2 and optB88-vdW are close kin, so their agreement shows little. Gases are ideal, with their translation, rigid rotation, symmetry number and spin. Calculated vibrations are r²SCAN+rVV10's harmonic ones, of the whole molecule and of the surface's light atoms that it engages. A small imaginary one counts as real, and any under 50 cm⁻¹ is raised to that. Estimated vibrations come from a rule of ours, which turns a gas's rigid motions into soft vibrations and is fitted to calculated ones, so their prefactors are only typical ones. On 919 calculated states, most of them outside that fit, it misses the free energy's thermal part by 12% on average (about 13-fold in a rate at 280 °C), and by far more with bulky ligands, so it's shifted to match a like calculated state where there is one. Every site is taken to cover 0.2 nm², to match the calculated one, to ignore its neighbours and to trap each molecule that strikes it while it's empty. Desorption follows from that by detailed balance. “At once” marks a constant over kT/h, about 10¹³ s⁻¹, where this theory fails and no spread is given. A reaction's rate is how fast an unreacted site is converted for good, if that were its only reaction. A product can fall back until its by-product leaves, or until a further step uses it up, which is assumed to take a second. Only the time that a site spends unreacted is counted, so a rate can exceed that step's. The rate includes the wait for a molecule, so it can't exceed the collisions, and methods that all reach that limit may still differ on the barrier. Tunnelling, other conformers and a weakly bound molecule's free gliding are left out, so the spread isn't the whole error. These are single steps on an ideal face, and not rates of growth.", "celsius": [150, 250, 350, 450], "gas_pressure_Pa": 10, "log10_collisions_with_a_site_per_second": [4.5, 4.4, 4.4, 4.3], "the_whole_molecule": {"vibrations": "calculated", "entropy_of_adsorption_J_per_mol_K_at_250_C_and_1_bar": -173, "desorption": {"log10_prefactor_per_second_at_250_C": 17.2, "arrhenius_activation_energy_eV_at_250_C": {"r²SCAN+rVV10": 0.69, "rev-vdW-DF2": 0.6, "optB88-vdW": 0.77, "HSE06-D3(BJ)": 0.77, "ωB97M-V": 0.73}, "log10_rate_constant_per_second": {"r²SCAN+rVV10": [8.9, 10.5, 11.6, 12.3], "rev-vdW-DF2": [10.0, 11.4, 12.3, 12.9], "optB88-vdW": [8.0, 9.8, 11.0, 11.8], "HSE06-D3(BJ)": [8.0, 9.8, 11.0, 11.8], "ωB97M-V": [8.5, 10.2, 11.3, 12.1], "spread": [2.0, 1.6, 1.3, 1.1]}}, "log10_share_of_sites_taken_if_it_did_not_react": {"r²SCAN+rVV10": [-4.5, -6.1, -7.2, -8.0], "rev-vdW-DF2": [-5.5, -7.0, -7.9, -8.6], "optB88-vdW": [-3.5, -5.4, -6.6, -7.4], "HSE06-D3(BJ)": [-3.6, -5.4, -6.6, -7.5], "ωB97M-V": [-4.1, -5.8, -6.9, -7.7], "spread": [2.0, 1.6, 1.3, 1.2]}}, "reactions": [{"equation": "BuCCH → C₆H₉* + H*, by C–H scission, opening one of the face's Si–N bonds", "note": "By r²SCAN+rVV10 at 350 °C its product mostly falls back, so its rate rests on the assumed further step, and would be higher if that is quicker.", "vibrations": "calculated", "over_its_transition_state_from_the_bound_molecule": {"log10_prefactor_per_second_at_250_C": 12.1, "arrhenius_activation_energy_eV_at_250_C": {"r²SCAN+rVV10": 1.63, "rev-vdW-DF2": 1.58, "optB88-vdW": 1.63, "HSE06-D3(BJ)": 1.56, "ωB97M-V": 1.64}, "log10_rate_constant_per_second": {"r²SCAN+rVV10": [-7.4, -3.6, -1.1, 0.7], "rev-vdW-DF2": [-6.7, -3.1, -0.7, 1.1], "optB88-vdW": [-7.4, -3.6, -1.1, 0.7], "HSE06-D3(BJ)": [-6.5, -3.0, -0.6, 1.2], "ωB97M-V": [-7.4, -3.7, -1.2, 0.7], "spread": [0.9, 0.7, 0.6, 0.5]}}, "log10_reverse_rate_constant_per_second": {"r²SCAN+rVV10": [-3.5, -0.5, 1.6, 3.1], "rev-vdW-DF2": [-2.8, 0.1, 2.1, 3.6], "optB88-vdW": [-3.4, -0.4, 1.7, 3.2], "HSE06-D3(BJ)": [-2.1, 0.7, 2.6, 4.0], "ωB97M-V": [-2.5, 0.4, 2.3, 3.8], "spread": [1.4, 1.2, 1.0, 0.9]}, "log10_rate_of_first_reaching_its_product_per_site_per_second": {"r²SCAN+rVV10": [-11.9, -9.8, -8.3, -7.3], "rev-vdW-DF2": [-12.3, -10.1, -8.6, -7.5], "optB88-vdW": [-10.9, -9.0, -7.7, -6.7], "HSE06-D3(BJ)": [-10.1, -8.4, -7.2, -6.3], "ωB97M-V": [-11.5, -9.5, -8.1, -7.1], "spread": [2.2, 1.7, 1.4, 1.2]}, "log10_rate_per_site_per_second_if_it_were_the_only_reaction": {"r²SCAN+rVV10": [-11.9, -9.9, -10.0, -10.4], "rev-vdW-DF2": [-12.3, -10.5, -10.8, -11.1], "optB88-vdW": [-10.9, -9.2, -9.4, -9.9], "HSE06-D3(BJ)": [-10.1, -9.1, -9.7, -10.2], "ωB97M-V": [-11.5, -10.0, -10.4, -10.8], "spread": [2.2, 1.4, 1.4, 1.2]}}, {"equation": "N–H* + BuCCH → N–(BuCCH·H)*", "vibrations": "calculated and estimated", "over_its_transition_state_from_the_bound_molecule": {"log10_prefactor_per_second_at_250_C": 11.5, "arrhenius_activation_energy_eV_at_250_C": {"r²SCAN+rVV10": 1.76, "rev-vdW-DF2": 1.65, "optB88-vdW": 1.7, "HSE06-D3(BJ)": 1.82, "ωB97M-V": 1.93}, "log10_rate_constant_per_second": {"r²SCAN+rVV10": [-9.4, -5.4, -2.7, -0.7], "rev-vdW-DF2": [-8.1, -4.4, -1.8, 0.0], "optB88-vdW": [-8.8, -4.9, -2.2, -0.3], "HSE06-D3(BJ)": [-10.2, -6.0, -3.2, -1.2], "ωB97M-V": [-11.5, -7.1, -4.1, -1.9], "spread": [3.4, 2.7, 2.3, 1.9]}}, "log10_reverse_rate_constant_per_second": {"r²SCAN+rVV10": [-21.5, -15.1, -10.7, -7.6], "rev-vdW-DF2": [-20.0, -13.9, -9.8, -6.8], "optB88-vdW": [-19.8, -13.7, -9.6, -6.6], "HSE06-D3(BJ)": [-22.6, -16.0, -11.5, -8.3], "ωB97M-V": [-22.0, -15.5, -11.1, -7.9], "spread": [2.8, 2.3, 1.9, 1.7]}, "log10_chance_that_a_colliding_molecule_reacts_before_it_leaves": {"r²SCAN+rVV10": [-18.4, -15.9, -14.3, -13.1], "rev-vdW-DF2": [-18.1, -15.8, -14.1, -12.9], "optB88-vdW": [-16.8, -14.7, -13.2, -12.1], "HSE06-D3(BJ)": [-18.2, -15.8, -14.2, -13.0], "ωB97M-V": [-20.0, -17.2, -15.4, -14.0], "spread": [3.2, 2.5, 2.2, 1.9]}, "log10_rate_per_site_per_second_if_it_were_the_only_reaction": {"r²SCAN+rVV10": [-13.9, -11.5, -9.9, -8.7], "rev-vdW-DF2": [-13.7, -11.4, -9.8, -8.6], "optB88-vdW": [-12.3, -10.3, -8.8, -7.8], "HSE06-D3(BJ)": [-13.8, -11.4, -9.8, -8.7], "ωB97M-V": [-15.5, -12.8, -11.0, -9.7], "spread": [3.2, 2.5, 2.2, 1.9]}}, {"equation": "NH₂* + BuCCH → C₆H₉* + NH₃", "vibrations": "calculated and estimated", "over_its_transition_state_from_the_bound_molecule": {"log10_prefactor_per_second_at_250_C": 12.1, "log10_rate_constant_per_second": {"r²SCAN+rVV10": [-11.5, -7.0, -3.9, -1.7], "rev-vdW-DF2": [-10.3, -6.0, -3.1, -1.0], "optB88-vdW": [-10.8, -6.4, -3.4, -1.3], "HSE06-D3(BJ)": [-11.0, -6.6, -3.6, -1.4], "ωB97M-V": [-11.6, -7.0, -4.0, -1.7], "spread": [1.3, 1.0, 0.9, 0.7]}}, "log10_rate_per_site_per_second_if_it_were_the_only_reaction": {"r²SCAN+rVV10": [-16.0, -13.1, -11.2, -9.7], "rev-vdW-DF2": [-15.9, -13.0, -11.1, -9.6], "optB88-vdW": [-14.3, -11.8, -10.0, -8.7], "HSE06-D3(BJ)": [-14.5, -12.0, -10.2, -8.9], "ωB97M-V": [-15.6, -12.8, -10.9, -9.5], "spread": [1.7, 1.3, 1.2, 1.0]}}, {"equation": "BuCCH → C₆H₁₀*, with new covalent bonds", "vibrations": "calculated and estimated", "over_its_transition_state_from_the_bound_molecule": {"log10_prefactor_per_second_at_250_C": 12.1, "log10_rate_constant_per_second": {"r²SCAN+rVV10": [-14.9, -9.8, -6.3, -3.7], "rev-vdW-DF2": [-13.7, -8.8, -5.4, -3.0], "optB88-vdW": [-15.5, -10.2, -6.6, -4.0], "HSE06-D3(BJ)": [-14.5, -9.4, -6.0, -3.5], "ωB97M-V": [-16.9, -11.4, -7.6, -4.9], "spread": [3.2, 2.6, 2.2, 1.9]}}, "log10_rate_per_site_per_second_if_it_were_the_only_reaction": {"r²SCAN+rVV10": [-19.4, -15.9, -13.5, -11.7], "rev-vdW-DF2": [-19.3, -15.8, -13.4, -11.6], "optB88-vdW": [-19.0, -15.6, -13.2, -11.5], "HSE06-D3(BJ)": [-18.1, -14.8, -12.6, -10.9], "ωB97M-V": [-21.0, -17.1, -14.5, -12.6], "spread": [2.9, 2.3, 1.9, 1.7]}}]}, "run_times": ["placing of the adsorbate's starts, by geometry alone: 5 s on 4 vCPUs (Intel Xeon).", "relaxations with a learned potential, and not DFT, 2 runs (121 atoms): 2 to 44 s each on one shared H100.", "anneals by molecular dynamics, and relaxations with a learned potential, and not DFT, 5 runs (117 to 121 atoms): 28 to 77 s each on one shared H100.", "search for poses with the learned potential PET-MAD-S 1.6.0 and D3 (121 atoms): 1,296 s on 16 vCPUs (AMD EPYC).", "r²SCAN+rVV10 relaxation, with the learned potential PET-MAD choosing the steps, 16 runs (105 to 121 atoms): 32 to 121 s each on 16 vCPUs (AMD EPYC, Intel Xeon).", "r²SCAN+rVV10 single point, with a search for lower electronic states, 30 runs (105 to 121 atoms): 34 to 192 s each on 16 vCPUs (AMD EPYC, Intel Xeon).", "r²SCAN+rVV10 relaxation of a molecule in the DFT code, with the learned potential PET-MAD choosing the steps, 2 runs (4 to 16 atoms): 31 to 43 s each on 8 vCPUs (AMD EPYC, Intel Xeon).", "r²SCAN+rVV10 single point of a molecule in the DFT code, with a search for lower electronic states, 2 runs (4 to 16 atoms): 41 to 55 s each on 8 vCPUs (AMD EPYC, Intel Xeon).", "search for the step's paths with the learned potential PET-MAD and D3(BJ), 3 runs (121 atoms): 3,281 to 4,933 s each on 32 vCPUs (AMD EPYC).", "first guesses at the step's saddles with the learned potential PET-MAD and D3(BJ), 3 runs (121 atoms): 556 to 645 s each on 16 vCPUs (AMD EPYC).", "searches for saddles and their ends with a learned potential, and not DFT, 9 runs (121 atoms): 35 to 440 s each on one shared H100.", "turning groups about their bonds, with no energies, 3 runs: 2 to 3 s each on 4 vCPUs (AMD EPYC).", "checks of the proposed structures with the learned potential PET-MAD and D3(BJ), 3 runs (121 atoms): 114 to 796 s each on 8 vCPUs (AMD EPYC, Intel Xeon).", "r²SCAN+rVV10 search for saddles and their ends in the DFT code, with the learned potential PET-MAD choosing the steps, 4 runs (121 atoms): 421 to 1,032 s each on 32 vCPUs (AMD EPYC, Intel Xeon).", "rev-vdW-DF2 single point of a molecule in the DFT code, with a search for lower electronic states, 2 runs (4 to 16 atoms): 24 to 47 s each on 8 vCPUs (Intel Xeon).", "optB88-vdW single point of a molecule in the DFT code, with a search for lower electronic states, 2 runs (4 to 16 atoms): 22 to 110 s each on 8 vCPUs (AMD EPYC, Intel Xeon).", "HSE06-D3(BJ) single point of a molecule in the DFT code, with a search for lower electronic states, 2 runs (4 to 16 atoms): 29 to 44 s each on 8 vCPUs (Intel Xeon).", "ωB97M-V single point of a molecule in the DFT code, with a search for lower electronic states, 2 runs (4 to 16 atoms): 122 to 295 s each on 8 vCPUs (Intel Xeon).", "rev-vdW-DF2 single point, with a search for lower electronic states, 2 runs (105 to 121 atoms): 24 to 50 s each on 16 vCPUs (AMD EPYC).", "optB88-vdW single point, with a search for lower electronic states, 2 runs (105 to 121 atoms): 27 to 29 s each on 16 vCPUs (AMD EPYC).", "HSE06-D3(BJ) single point, with a search for lower electronic states (105 atoms): 12 s on one H200.", "ωB97M-V single point, with a search for lower electronic states (105 atoms): 26 s on one H200.", "rev-vdW-DF2 single points on 3 structures in the DFT code, with a search for lower electronic states (121 atoms): 148 s on 16 vCPUs (Intel Xeon).", "optB88-vdW single points on 3 structures in the DFT code, with a search for lower electronic states (121 atoms): 152 s on 16 vCPUs (Intel Xeon).", "HSE06-D3(BJ) single points on 3 structures in the DFT code, with a search for lower electronic states (121 atoms): 365 s on 16 vCPUs (AMD EPYC).", "ωB97M-V single points on 3 structures in the DFT code, with a search for lower electronic states (121 atoms): 2,679 s on 16 vCPUs (Intel Xeon).", "rev-vdW-DF2 single points on 4 structures in the DFT code, with a search for lower electronic states, 3 runs (121 atoms): 119 to 148 s each on 16 vCPUs (AMD EPYC).", "optB88-vdW single points on 4 structures in the DFT code, with a search for lower electronic states, 3 runs (121 atoms): 122 to 313 s each on 16 vCPUs (AMD EPYC, Intel Xeon).", "HSE06-D3(BJ) single points on 4 structures in the DFT code, with a search for lower electronic states, 3 runs (121 atoms): 456 to 1,007 s each on 16 vCPUs (AMD EPYC, Intel Xeon).", "ωB97M-V single points on 4 structures in the DFT code, with a search for lower electronic states, 3 runs (121 atoms): 1,435 to 3,706 s each on 16 vCPUs (AMD EPYC, Intel Xeon).", "r²SCAN+rVV10 search for saddles and their ends in the DFT code, with the learned potential PET-MAD choosing the steps (121 atoms): 705 s on 16 vCPUs (Intel Xeon).", "r²SCAN+rVV10 force constants by finite differences in the DFT code, 15 runs (105 to 121 atoms): 79 to 819 s each on 16 vCPUs (AMD EPYC, Intel Xeon).", "r²SCAN+rVV10 force constants by finite differences in the DFT code (16 atoms): 1,044 s on 8 vCPUs (Intel Xeon).", "HSE06-D3(BJ) single point, with a search for lower electronic states (121 atoms): 365 s on 16 vCPUs (Intel Xeon).", "ωB97M-V single point, with a search for lower electronic states (121 atoms): 989 s on 16 vCPUs (Intel Xeon)."]}